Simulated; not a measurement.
{"formula": "La2TiAu3Ge4", "space_group": "P-4m2", "property": "electric field gradients and quadrupole couplings", "method": {"name": "r²SCAN", "program": "dft", "known_error": "These runs use the DFT code's usual PAW data, as the ground state did."}, "notes": ["The gradients are for atoms at rest. Vzz is the tensor's principal value of largest size. A coupling is the size of eQVzz/h, for the isotope's tabulated quadrupole moment Q (Stone, IAEA, INDC(NDS)-0833, 2021). A site's number counts its element's sites in the structure's order.", "Spin–orbit coupling is left out, which can move the gradients at and beside Au. In our tests it moved some heavy elements' by next to nothing, and Bi's in Bi₂Se₃ by over half.", "The gradients are those of the magnetic state, whose order, uneven filling of the orbitals or slight distortion can give a site a gradient or an asymmetry that the structure's symmetry forbids. Where it makes a site's atoms differ, the largest is given. An NQR line leaves out the hyperfine field of that order, which would split it.", "The remaining notes are on the crystal's structure and ground state.", "r²SCAN can give a metal moments that are too large, or that the real one lacks, and can choose the wrong order."], "caution": "Some of these results are doubtful; see the notes after them.", "structure": {"cell": {"a": 4.376, "c": 10.968}, "sites": [["La", "2g", 0, 0.5, 0.2571], ["Ti", "1a", 0, 0, 0], ["Au", "1b", 0.5, 0.5, 0], ["Au", "2g", 0, 0.5, 0.6322], ["Ge", "1c", 0.5, 0.5, 0.5], ["Ge", "1d", 0, 0, 0.5], ["Ge", "2g", 0, 0.5, 0.865]], "relaxed_in": "r²SCAN", "starting_structure": "a calculated one from the Alexandria database"}, "values": {"sites": {"La": {"Vzz_1e21_V_per_m2": 4.12, "asymmetry": 0.87, "isotope": "139La", "quadrupole_coupling_size_MHz": 20.5, "highest_NQR_line_MHz": 4.03}, "Ti": {"Vzz_1e21_V_per_m2": -2.98, "asymmetry": 0.0, "isotope": "49Ti", "quadrupole_coupling_size_MHz": 17.8, "highest_NQR_line_MHz": 3.81}, "Au1": {"Vzz_1e21_V_per_m2": 9.97, "asymmetry": 0.0, "Vzz_axis": "along c", "isotope": "197Au", "quadrupole_coupling_size_MHz": 132, "highest_NQR_line_MHz": 66.0}, "Au2": {"Vzz_1e21_V_per_m2": -3.12, "asymmetry": 0.81, "Vzz_axis": "along c (towards a neighbouring Ge)", "isotope": "197Au", "quadrupole_coupling_size_MHz": 41.3, "highest_NQR_line_MHz": 22.8}, "Ge1": {"Vzz_1e21_V_per_m2": -8.11, "asymmetry": 0.0, "isotope": "73Ge", "quadrupole_coupling_size_MHz": 38.4, "highest_NQR_line_MHz": 6.4}, "Ge2": {"Vzz_1e21_V_per_m2": -10.2, "asymmetry": 0.0, "isotope": "73Ge", "quadrupole_coupling_size_MHz": 48.4, "highest_NQR_line_MHz": 8.07}, "Ge3": {"Vzz_1e21_V_per_m2": -10.9, "asymmetry": 0.35, "isotope": "73Ge", "quadrupole_coupling_size_MHz": 51.7, "highest_NQR_line_MHz": 8.53}}}, "ground_state": {"method": "r²SCAN", "program": "dft", "energy_above_hull_meV_per_atom": 80, "magnetic_order": "ferromagnetic", "kind_of_order_is_decided_in_this_method": false}, "notes_on_the_results": {"notes": ["By Löwdin's projections in the DFT code, Au1's d orbitals hold 9.57 electrons, and dxy + dx²−y² − (dxz + dyz)/2 − dz² is −0.02, with z along the axis of Vzz; Au2's d orbitals hold 9.52 electrons, and dxy + dx²−y² − (dxz + dyz)/2 − dz² is 0.00, with z along the axis of Vzz. These counts move charge from anions to cations, so they compare only between sites with like neighbours, and to about 0.03 electron. A positive imbalance makes Vzz more positive, but uneven p orbitals, which aren't counted, often outweigh it.", "The gradient at Au1 and Au2 is less sure than the known error says. Those of linear gold(I) were 11 to 38% too small, and those of square-planar gold(III) up to 1.9 mm/s off, most of all where the measured one is near zero.", "At La, Ti, Ge1, Ge2 and Ge3, a coarser mesh of k-points may change the gradient by up to a quarter, or by 0.04 × 10²¹ V/m² where it is small.", "Where the asymmetry is near 1, Vzz's sign and axis say little.", "The remaining notes are on the crystal's structure and ground state.", "The magnetic order is undecided, since the lowest states are too close to rank with confidence."]}, "run_times": {"this_property": ["r²SCAN single point with electric field gradients (10 atoms, 1,960 k-points, spin-polarised): 2.4 min on 16 vCPUs (Intel Xeon).", "r²SCAN single point with electric field gradients on a coarser k-mesh as a check (10 atoms, 968 k-points, spin-polarised): 3.4 min on 4 vCPUs (Intel Xeon).", "r²SCAN single point (10 atoms, 512 k-points, spin-polarised): 67 s on 16 vCPUs (AMD EPYC).", "Together these used 69 vCPU-minutes."]}}